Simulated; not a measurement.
{"formula": "HfZrO4", "space_group": "P2_1", "property": "Seebeck coefficient against doping and temperature", "of": {"carriers": "electrons"}, "method": {"name": "Boltzmann equation at a constant relaxation time, on r²SCAN's bands with spin–orbit coupling", "program": "The DFT code and BoltzTraP2 26.3.1"}, "notes": ["BoltzTraP2 interpolated the bands from 381 k-points that symmetry leaves distinct, and misses further points near the edges by about 2 meV.", "Each mass is that of one parabolic band with as many electrons and the same conductivity or Seebeck coefficient.", "The values without an axis are for grains of all orientations side by side. In so low a symmetry the axes are the conductivity's principal ones, which are found anew at each doping and temperature.", "While one sign of carrier conducts, the coefficient depends on how the relaxation time changes with energy, and not on its length. The second set of values has scattering in proportion to the density of states, which in doped crystals missed measurements by more, nearly always falling short, and sometimes had the wrong sign.", "Doping only moves the Fermi level in the static crystal's bands, which is crude at 10²¹ per cm³. Phonon drag and polarons are left out, and whether the crystal can be so doped or so heated isn't calculated.", "The remaining notes are on the crystal's structure and ground state.", "The gap in r²SCAN is typically 20 to 30% too narrow, by our tests."], "caution": "Some of these results are doubtful; see the notes after them.", "structure": {"cell": {"a": 5.051, "b": 5.078, "c": 5.267, "beta": 90.03}, "sites": [["Hf", "2a", 0.2324, 0, 0.032], ["Zr", "2a", 0.2341, 0.5011, 0.4687], ["O", "2a", 0.0367, 0.2498, 0.7327], ["O", "2a", 0.0386, 0.7501, 0.7709], ["O", "2a", 0.428, 0.1387, 0.3662], ["O", "2a", 0.4338, 0.6433, 0.133]], "relaxed_in": "r²SCAN", "starting_structure": "an ordered model of a disordered alloy, made by putting other elements into a structure from the Materials Project or the Crystallography Open Database and relaxing it with the learned potential PET-OMat"}, "values": {"net_doping_per_cm3": [1e+18, 1e+19, 1e+20, 1e+21], "seebeck_coefficient_microvolt_per_K": {"300 K": [-710, -512, -319, -149], "600 K": [-807, -609, -411, -219], "900 K": [-850, -651, -453, -257]}, "seebeck_coefficient_with_scattering_by_density_of_states_microvolt_per_K": {"300 K": [-604, -407, -217, -80], "600 K": [-737, -539, -344, -168], "900 K": [-806, -607, -410, -222]}, "seebeck_coefficient_by_axis_microvolt_per_K": {"best conducting": {"300 K": [-710, -512, -317, -144], "600 K": [-807, -609, -411, -220], "900 K": [-851, -653, -455, -259]}, "second": {"300 K": [-722, -524, -332, -168], "600 K": [-820, -621, -424, -230], "900 K": [-858, -660, -462, -264]}, "third": {"300 K": [-693, -495, -301, -128], "600 K": [-779, -581, -383, -191], "900 K": [-822, -624, -426, -230]}}, "conductivity_over_relaxation_time_1e18_per_ohm_m_s": {"300 K": [0.011, 0.11, 1.1, 9.7], "600 K": [0.0085, 0.085, 0.84, 7.9], "900 K": [0.0071, 0.071, 0.71, 6.8]}, "conductivity_over_relaxation_time_by_axis_1e18_per_ohm_m_s": {"best conducting": {"300 K": [0.017, 0.17, 1.6, 14], "600 K": [0.012, 0.12, 1.2, 11], "900 K": [0.01, 0.1, 1.0, 9.9]}, "second": {"300 K": [0.011, 0.11, 1.1, 9.9], "600 K": [0.009, 0.09, 0.9, 8.7], "900 K": [0.008, 0.08, 0.8, 7.8]}, "third": {"300 K": [0.0068, 0.068, 0.65, 5.1], "600 K": [0.0042, 0.042, 0.41, 3.6], "900 K": [0.0031, 0.031, 0.31, 2.8]}}, "fermi_level_above_the_conduction_band_bottom_eV": {"300 K": [-0.14, -0.08, -0.02, 0.06], "600 K": [-0.36, -0.24, -0.12, 0.01], "900 K": [-0.59, -0.41, -0.23, -0.04]}, "conductivity_mass_in_electron_masses": {"300 K": [2.5, 2.5, 2.5, 2.9], "600 K": [3.3, 3.3, 3.3, 3.6], "900 K": [3.9, 3.9, 4.0, 4.1]}, "seebeck_mass_in_electron_masses": {"300 K": [5.4, 5.4, 5.5, 6.1], "600 K": [5.7, 5.7, 5.7, 5.7], "900 K": [5.3, 5.3, 5.3, 5.2]}, "highest_power_factor_over_relaxation_time_1e10_W_per_m_K2_s": {"300 K": 22, "600 K": 38, "900 K": 45}, "doping_at_that_power_factor_per_cm3": {"300 K": 1e+21, "600 K": 1e+21, "900 K": 1e+21}, "seebeck_coefficient_at_that_power_factor_microvolt_per_K": {"300 K": -152, "600 K": -219, "900 K": -257}, "gap_of_these_bands_eV": 4.55}, "ground_state": {"method": "r²SCAN", "program": "dft", "energy_above_hull_meV_per_atom": 19, "magnetic_order": "none"}, "notes_on_the_results": {"notes": ["The bands have a gap of 4.55 eV, against a gap of 4.59 eV without spin–orbit coupling.", "Within 0.3 eV of their bottom, the conduction bands have minima at a point near k = (0.42, 0.36, 0.25) (4 valleys, with one spin), at a point near k = (0.42, 0.39, 0.28) (4 valleys, with one spin, 0.05 eV higher), at the zone-boundary point k = (0.5, 0, 0) (one valley, 0.05 eV higher), at a point near k = (0.5, 0.38, −0.5) (2 valleys, with one spin, 0.18 eV higher) and further off at other points. Here k is in the reciprocal axes of the conventional cell. Valleys with a barrier of under 15 meV between them count as one. Where the coupling parts the spins, a valley that is named for a point may lie beside it.", "The highest power factor is sought among the dopings of 10¹⁷ to 10²¹ per cm³ that give the coefficient the carriers' own sign, and leave the Fermi level within 0.5 eV of the gap. At 600 and 900 K it is still rising at one of those limits."], "on_the_method": {"known_error": "In our only tests with gaps over 1 eV in r²SCAN, on three oxides and TiCoSb, whose gaps reach 2.2 eV, it fell short of all 14 measured coefficients, typically by a third."}}, "run_times": {"this_property": ["r²SCAN+SOC single point with band energies, 4 runs (12 atoms, 90 k-points): from 18 s (bands at 32 k-points) to 38 s (bands at 151 k-points) on 16 vCPUs (AMD EPYC), summing to 1.8 min.", "BoltzTraP2, band interpolation and Boltzmann transport (12 atoms, 26 bands, 381 irreducible k-points): 16 s on 4 vCPUs (AMD EPYC).", "BoltzTraP2, band interpolation and search for valleys (12 atoms, 26 bands, 381 irreducible k-points): 7 s on 4 vCPUs (AMD EPYC).", "Together these used 31 vCPU-minutes."]}}